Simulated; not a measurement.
{"formula": "BaAg5Sn2", "space_group": "Immm", "property": "relaxed structure and formation energy", "method": {"name": "r²SCAN", "program": "dft", "known_error": "On alloys and other crystals with few anions or none in our tests, it missed measured formation enthalpies by 0.05 eV per atom and volumes by 1.5% on average. Its competing phases and elements may have used any of our builds. Put on one zero, their energies agreed within 0.13 meV per atom in nine of ten, but about one magnetic run in fifty ended in another state."}, "notes": ["A learned potential took the relaxation's first steps, and DFT finished it. No distortion of lower symmetry was looked for, except any that an order of spins or orbitals brings, so the crystal may be unstable against one.", "The values with spin–orbit coupling rest on a further run, with no atom moved. All the others leave it out.", "The hull is built from a list of measured and predicted phases of these elements, in the same method. Most of those were relaxed by a learned potential and then loosely by DFT, which in a few left the potential's cell as it was.", "In our tests the cohesive energies of 22 transition metals missed by 0.4 eV per atom on average, and a compound carries its elements' errors in proportion.", "The states at the Fermi level are averaged over about 0.1 eV.", "A label such as Ag1 counts that element's sites, in the structure's order.", "The formation energy is relative to bcc Ba, fcc Ag and grey Sn.", "Our list of phases has no other structure of this formula, so none was compared.", "r²SCAN puts grey tin, the reference for Sn, about 0.1 eV per atom too far below white tin, the metal (against the real difference in Mehl et al., arXiv:2010.07168). So a metal's formation energy can be about 0.1 eV too high for each Sn atom, as our fit to measured intermetallics also finds, with a wide scatter. That changes its energy above the hull only where elemental Sn is a competing phase."], "structure": {"cell": {"a": 4.631, "b": 7.669, "c": 10.781}, "sites": [["Ba", "2a", 0, 0, 0], ["Ag", "2d", 0.5, 0, 0.5], ["Ag", "8l", 0, 0.1782, 0.3647], ["Sn", "4j", 0.5, 0, 0.249]], "relaxed_in": "r²SCAN", "before_relaxation": {"source": "a calculated one from the Alexandria database", "space_group": "Immm", "cell": {"a": 4.639, "b": 7.725, "c": 10.957}, "sites": [["Ba", "2a", 0, 0, 0], ["Ag", "2d", 0.5, 0, 0.5], ["Ag", "8l", 0, 0.1799, 0.3658], ["Sn", "4j", 0.5, 0, 0.2497]]}}, "values": {"formation_energy_eV_per_atom": -0.175, "energy_above_hull_meV_per_atom": 95, "cohesive_energy_eV_per_atom": 3.04, "band_gap_eV": 0.0, "states_at_fermi_level_per_eV_per_atom": 0.35, "unenhanced_sommerfeld_coefficient_mJ_per_K2_per_mol_of_atoms": 0.82, "density_g_per_cm3": 7.93, "volume_Å3_per_atom": 23.93, "magnetic_order": "none", "formation_energy_with_spin_orbit_eV_per_atom": -0.174, "band_gap_with_spin_orbit_eV": 0.0, "states_at_fermi_level_with_spin_orbit_per_eV_per_atom": 0.35, "dimensions_of_bonding": 3, "is_polar": false, "nearest_neighbours_Å": {"Ag–Sn": 2.71, "Ag–Ag": 2.73, "Ba–Sn": 3.54}, "neighbours": {"Ba": "4 Sn at 3.54 Å and 14 Ag (8 at 3.68, 2 at 3.83 and 4 at 4.16 Å)", "Ag1": "2 Sn at 2.71 Å (180° apart), 8 Ag at 3.06 Å and 2 Ba at 3.83 Å", "Ag2": "4 Ag (1 at 2.73, 1 at 2.92 and 2 at 3.06 Å), 3 Sn (1 at 2.76 and 2 at 2.96 Å) and 3 Ba (2 at 3.68 and 1 at 4.16 Å) [3 more Ag at 3.56 to 4.00 Å]", "Sn": "7 Ag (1 at 2.71, 2 at 2.76 and 4 at 2.96 Å) and 2 Ba at 3.54 Å"}, "lowest_mixture_of_other_formulas": [{"formula": "BaAg2Sn2", "space_group": "I4/mmm", "share_of_atoms": 0.625, "formation_energy_eV_per_atom": -0.432, "structure_is_from": "the Materials Project"}, {"formula": "Ag", "share_of_atoms": 0.375}], "energy_above_that_mixture_meV_per_atom": 95}, "notes_on_the_results": {"notes": ["No lower state came from starting with parallel spins."]}, "run_times": {"relaxation_and_ground_state": ["The learned potential PET-MAD, first guess at the structure, which DFT may not use (8 atoms): 19 s on 4 vCPUs (AMD EPYC).", "r²SCAN single point, 5 runs (8 atoms): from 12 s (192 k-points, light settings) to 30 s (540 k-points) on 4 vCPUs (AMD EPYC), summing to 1.7 min.", "r²SCAN relaxation (8 atoms, 256 k-points, 5 steps): 20 s on 16 vCPUs (AMD EPYC).", "r²SCAN single point with band energies (8 atoms, 288 k-points, bands at 193 k-points): 16 s on 16 vCPUs (AMD EPYC).", "r²SCAN single point with density of states (8 atoms, 128 k-points, 1,024-point k-mesh for the density of states): 14 s on 16 vCPUs (AMD EPYC).", "r²SCAN+SOC single point with density of states (8 atoms, 128 k-points, 1,024-point k-mesh for the density of states): 28 s on 16 vCPUs (AMD EPYC).", "Together these used 29 vCPU-minutes."]}}